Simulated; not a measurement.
{"formula": "CsLiCl2", "space_group": "P4/nmm", "property": "refractive index and optical absorption", "method": {"name": "r²SCAN+rVV10 by independent particles, moved to HSE06's gap, without excitons, local fields, phonons or spin–orbit coupling", "program": "dft", "known_error": "In our tests on 54 crystals with direct gaps over 1.2 eV, it missed the refractive index measured below the gap by 3% on average, while Abbe numbers were about a quarter too high, and absorption near the edge was often only half the measured."}, "notes": ["The onsets rest on HSE06's gap, which is too narrow in such halides, and leave out excitons, which lower a real edge and so take back part of that error. In our tests on five, that gap lay from 1.5 eV under the measured edge of absorption to 0.3 above it.", "The remaining notes are on the crystal's structure and ground state.", "The gap of a halide in r²SCAN+rVV10 is typically 25 to 35% too narrow, by our tests."], "values": {"refractive_index_at_long_wavelengths": 1.64, "electronic_permittivity": 2.7, "refractive_index_at_589_nm": 1.66, "birefringence_at_long_wavelengths": 0.006, "birefringence_at_589_nm": 0.006, "abbe_number": 51, "onset_of_direct_absorption_at_1_per_μm_eV": 6.89, "onset_above_band_gap_eV": 0.25, "onset_of_direct_absorption_at_10_per_μm_eV": 7.34, "direct_absorption_at_589_nm_per_μm": 0, "efficiency_of_an_ideal_solar_cell_0.5_μm_thick_by_direct_absorption_percent": 0.0}, "structure": {"origin_choice": 2, "cell": {"a": 4.866, "c": 9.348}, "sites": [["Cs", "2c", 0.25, 0.25, 0.3018], ["Li", "2c", 0.25, 0.25, 0.919], ["Cl", "2a", 0.75, 0.25, 0], ["Cl", "2c", 0.25, 0.25, 0.6695]], "relaxed_in": "r²SCAN+rVV10", "starting_structure": "a calculated one from the Materials Project"}, "ground_state": {"method": "r²SCAN+rVV10", "program": "dft", "energy_above_hull_meV_per_atom": 3, "magnetic_order": "none"}, "notes_on_the_results": {"notes": ["Every transition is moved up by 0.74 eV, which makes the least direct gap 6.86 eV, as in HSE06. The band gap in HSE06 is 6.64 eV, and without phonons nothing is absorbed between the two.", "The transition across r²SCAN+rVV10's least direct gap, at Γ, is allowed: its Kane energy 2|p|²/m is 4.79 eV, as a mean over polarisations (7.2 across c and 0.00 along c). That is summed over the 2 transitions within about 0.03 eV of the lowest.", "Some polarisation reaches 1 per μm at 6.87 eV, and at 7.07 eV all of them do, a spread of 0.19 eV. By axis, it is first reached at 6.87 eV across c and 7.07 eV along c.", "Up to 14 eV, the mean ε₂, smoothed, has peaks of 4.4 at 9.3 eV, 3.4 at 10.2 eV, 3.2 at 11.9 eV and 3.7 at 13.7 eV."]}, "run_times": {"this_property": ["HSE06 single point (8 atoms, 32 k-points): 6 s on 16 vCPUs (AMD EPYC).", "r²SCAN+rVV10 single point with independent-particle optics, 2 runs (8 atoms, 72 k-points): 12 s (1 k-point for the optics, 26 empty bands) and 2.1 min (44 empty bands) on 4 vCPUs (AMD EPYC).", "Together these used 11 vCPU-minutes."]}}